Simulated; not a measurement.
{"series": "one dangling bond's passivants (at H114, a dangling bond on Si, backed by two Si and one O) in a stack of HfO₂/SiO₂ on Si(001), by the passivant", "what_changes": "the passivant", "about": "These values are gathered from the members' own records, and the series may have further members that aren't given here. A pair of members is compared in the methods that have both. The methods disagree on it if two put it in opposite orders, each by more than any stated margin, and it's otherwise too close to tell if one is within that margin. Signs are counted likewise. A percentage is null where the mean size is within the margin. Agreement between methods doesn't show that they're right.", "quantities": [{"quantity": "the energy that passivation takes up, in eV, with atoms exchanged with their elements and the Fermi level at mid-gap in Si", "methods_and_checks": ["Plane-wave PAW DFT, with waves that fade out about a cutoff of 510 eV and end at 561, the one k-point (¼, ¼, ¼) and 0.01 eV of Gaussian smearing. The meta-GGA r²SCAN and the screened hybrid HSE06 each relaxed all the atoms, at a fixed lattice. The learned potential PET-MAD proposed the forms. Each defect is in its lowest held charge, and a group such as OH is whole unless a note says otherwise. A layer's band edges are calculated apart, in the same functional on a k-mesh, and lined up by the potential at its inner atoms. They are the bulk material's, and lack a thin layer's confinement, though a monolayer's are those of the lone sheet. A crystal's have r²SCAN's shift from spin–orbit coupling, which nothing else has, and a glass's lie in the tails of its bands. Against 10 measured activation energies of H₂'s reaction with dangling bonds and of the H's loss, with zero-point terms, HSE06 was 0.35 eV off on average (16% of their size). That missed our marks, but beat predicting no change between like cases. The others' mean misses were: HISS 0.36 eV (17%), r²SCAN 0.39 eV (18%). At the Si and Ge of a channel, its barriers counted from H₂ in the gas were on average 0.33 eV too low (21%), and its energies to free an H atom 0.48 eV too high (18%). Some of the measured barriers count from H₂ dissolved in the oxide, which could move that first error by 0.1 eV (6%) either way. Those are all in Si, SiGe, SiC or SiO₂, and no other material's, passivant's or step's energy was checked. r²SCAN's anharmonic X–H stretches were on average 2.6% from 12 measured ones, some of them on free surfaces. That failed our check, as it did no better between like cases than predicting no change. Against 10 measured levels of dangling bonds at Si and SiC under SiO₂, HSE06 was 0.58 eV off on average (28% of the gap). That failed our check, as it did no better between like cases than predicting no change. On Si its +1/0 levels were on average 0.31 eV too low (28%), and its 0/−1 levels 0.13 eV too high (12%). On SiC those of a C adatom over a second-layer C, which may not be the measured centre, were 2.01 eV too high (62%). Against 46 measured levels of main-group defects in bulk crystals, placed in the middle of such stacks' channels, HSE06 gave a value for 43, and was 0.13 eV off on average (7% of the gap). That missed our marks, but beat predicting no change between like cases. Against 24 measured levels of transition metals placed likewise, HSE06 was 0.18 eV off on average (13% of the gap). That passed our check. Against 9 measured levels in insulators, which are less surely assigned, HSE06 gave a value for 7, and was 0.54 eV off on average (8% of the insulator's calculated gap), mostly too low. That missed our marks, but beat predicting no change between like cases. Against 36 measured valence offsets at insulators, HSE06 was 0.73 eV off on average (36% of their size), mostly too low. That missed our marks, but beat predicting no change between like cases. HSE06's isotropic hyperfine couplings were a median of 22% from 9 measured ones. That missed our marks, but beat predicting no change between like cases. For HfO₂/SiO₂ on Si(001), the HSE06 barrier for holes from Si into amorphous SiO₂, as a mean over its interfaces, is 0.61 eV (14%) under the median of 4 laboratories' measurements. For HfO₂/SiO₂ on Si(001), the HSE06 barrier for holes from amorphous HfO₂ into amorphous SiO₂, as a mean over its interfaces, is 0.54 eV (53%) under the median of 2 laboratories' measurements. For HfO₂/SiO₂ on Si(001), the HSE06 barrier for electrons from the valence edge of Si into amorphous SiO₂, as a mean over its interfaces, is 0.63 eV (15%) under the median of 2 laboratories' measurements. "], "members": [{"member": "Al in place of the Si", "HSE06": -0.7, "HISS": -0.76, "r²SCAN": -0.65}, {"member": "As in place of the Si", "HSE06": -0.13, "HISS": -0.11, "r²SCAN": -0.05}, {"member": "B in place of the Si", "HSE06": -0.36, "HISS": -0.3, "r²SCAN": -0.29}, {"member": "Br", "note": "The stack was built round an H atom at this site, so a larger passivant may have less room than one that was there as the insulator grew.", "HSE06": -2.53, "HISS": -2.67, "r²SCAN": -2.7}, {"member": "CH₃", "note": "The stack was built round an H atom at this site, so a larger passivant may have less room than one that was there as the insulator grew.", "HSE06": -2.33, "HISS": -2.49, "r²SCAN": -2.31}, {"member": "Cl", "note": "The stack was built round an H atom at this site, so a larger passivant may have less room than one that was there as the insulator grew.", "HSE06": -3.04, "HISS": -3.19, "r²SCAN": -3.18}, {"member": "F", "note": "The stack was built round an H atom at this site, so a larger passivant may have less room than one that was there as the insulator grew.", "HSE06": -5.45, "HISS": -5.7, "r²SCAN": -5.5}, {"member": "H", "HSE06": -1.37, "HISS": -1.44, "r²SCAN": -1.32}, {"member": "NH₂", "note": "The stack was built round an H atom at this site, so a larger passivant may have less room than one that was there as the insulator grew.", "HSE06": -2.79, "HISS": -3.02, "r²SCAN": -2.81}, {"member": "O", "note": "At mid-gap HSE06 has the charge 0 when bare, and −1 with the passivant. The stack was built round an H atom at this site, so a larger passivant may have less room than one that was there as the insulator grew. In HSE06 the passivant isn't only a cap, as it also bonds to other atoms: in charge −1, Si185. Such a charge's energies aren't those of one bond. With the passivant: In HSE06 these atoms have left their sites in the clean stack, by up to 1.5 Å: in charge −1, Si185. The energies and levels of such a charge include that rearrangement.", "HSE06": -3.53, "HISS": -3.57, "r²SCAN": -3.77}, {"member": "OH", "note": "The stack was built round an H atom at this site, so a larger passivant may have less room than one that was there as the insulator grew.", "HSE06": -4.78, "HISS": -5.03, "r²SCAN": -4.81}, {"member": "P in place of the Si", "HSE06": -0.43, "HISS": -0.4, "r²SCAN": -0.33}, {"member": "S", "note": "At mid-gap HSE06 has the charge 0 when bare, and −1 with the passivant. The stack was built round an H atom at this site, so a larger passivant may have less room than one that was there as the insulator grew. In HSE06 the passivant isn't only a cap, as it also bonds to other atoms: in charge +1 and 0, Si7. Such a charge's energies aren't those of one bond. With the passivant: In charge 0 the atoms ended in different forms in HSE06 and r²SCAN, so part of their difference is one of structure. With the passivant: In HSE06's charge +1 and 0 the defect's rebonding has left Si16 short of a bond, about 6 Å away and 1.9 Å into the Si from interface 4, the lower (001) face of Si under SiO₂. In charge 0 an unpaired electron is centred there. A carrier on such an atom counts as staying at the defect, but the place given and the model of the images don't follow it there. ", "HSE06": -1.27, "HISS": -1.29, "r²SCAN": -1.5}, {"member": "SH", "note": "The stack was built round an H atom at this site, so a larger passivant may have less room than one that was there as the insulator grew.", "HSE06": -2.08, "HISS": -2.25, "r²SCAN": -2.12}, {"member": "Sb in place of the Si", "HSE06": 0.01, "HISS": 0.03, "r²SCAN": 0.0}], "agreement": {"margin": 0.05, "all methods": {"on_each_member's_sign": {"agree": 13, "disagree": 0, "too_close_to_tell": 2}, "on_each_pair's_order": {"agree": 102, "disagree": 1, "too_close_to_tell": 2}}, "HISS against HSE06": {"on_each_member's_sign": {"agree": 14, "disagree": 0, "too_close_to_tell": 1}, "on_each_pair's_order": {"agree": 105, "disagree": 0}, "mean_difference": -0.094, "mean_absolute_difference_as_percent_of_the_mean_size": 5.4, "mean_absolute_difference_in_changes_between_members_as_percent_of_their_mean_size": 6.4}, "r²SCAN against HSE06": {"on_each_member's_sign": {"agree": 13, "disagree": 0, "too_close_to_tell": 2}, "on_each_pair's_order": {"agree": 102, "disagree": 1, "too_close_to_tell": 2}, "mean_difference": -0.0373, "mean_absolute_difference_as_percent_of_the_mean_size": 4.2, "mean_absolute_difference_in_changes_between_members_as_percent_of_their_mean_size": 6.5}}}, {"quantity": "the level 0/−1 with the passivant, in eV over the valence edge of Si", "methods_and_checks": ["Plane-wave PAW DFT, with waves that fade out about a cutoff of 510 eV and end at 561, the one k-point (¼, ¼, ¼) and 0.01 eV of Gaussian smearing. The meta-GGA r²SCAN and the screened hybrid HSE06 each relaxed all the atoms, at a fixed lattice. The learned potential PET-MAD proposed the forms. Each defect is in its lowest held charge, and a group such as OH is whole unless a note says otherwise. A layer's band edges are calculated apart, in the same functional on a k-mesh, and lined up by the potential at its inner atoms. They are the bulk material's, and lack a thin layer's confinement, though a monolayer's are those of the lone sheet. A crystal's have r²SCAN's shift from spin–orbit coupling, which nothing else has, and a glass's lie in the tails of its bands. Against 10 measured activation energies of H₂'s reaction with dangling bonds and of the H's loss, with zero-point terms, HSE06 was 0.35 eV off on average (16% of their size). That missed our marks, but beat predicting no change between like cases. The others' mean misses were: HISS 0.36 eV (17%), r²SCAN 0.39 eV (18%). At the Si and Ge of a channel, its barriers counted from H₂ in the gas were on average 0.33 eV too low (21%), and its energies to free an H atom 0.48 eV too high (18%). Some of the measured barriers count from H₂ dissolved in the oxide, which could move that first error by 0.1 eV (6%) either way. Those are all in Si, SiGe, SiC or SiO₂, and no other material's, passivant's or step's energy was checked. r²SCAN's anharmonic X–H stretches were on average 2.6% from 12 measured ones, some of them on free surfaces. That failed our check, as it did no better between like cases than predicting no change. Against 10 measured levels of dangling bonds at Si and SiC under SiO₂, HSE06 was 0.58 eV off on average (28% of the gap). That failed our check, as it did no better between like cases than predicting no change. On Si its +1/0 levels were on average 0.31 eV too low (28%), and its 0/−1 levels 0.13 eV too high (12%). On SiC those of a C adatom over a second-layer C, which may not be the measured centre, were 2.01 eV too high (62%). Against 46 measured levels of main-group defects in bulk crystals, placed in the middle of such stacks' channels, HSE06 gave a value for 43, and was 0.13 eV off on average (7% of the gap). That missed our marks, but beat predicting no change between like cases. Against 24 measured levels of transition metals placed likewise, HSE06 was 0.18 eV off on average (13% of the gap). That passed our check. Against 9 measured levels in insulators, which are less surely assigned, HSE06 gave a value for 7, and was 0.54 eV off on average (8% of the insulator's calculated gap), mostly too low. That missed our marks, but beat predicting no change between like cases. Against 36 measured valence offsets at insulators, HSE06 was 0.73 eV off on average (36% of their size), mostly too low. That missed our marks, but beat predicting no change between like cases. HSE06's isotropic hyperfine couplings were a median of 22% from 9 measured ones. That missed our marks, but beat predicting no change between like cases. For HfO₂/SiO₂ on Si(001), the HSE06 barrier for holes from Si into amorphous SiO₂, as a mean over its interfaces, is 0.61 eV (14%) under the median of 4 laboratories' measurements. For HfO₂/SiO₂ on Si(001), the HSE06 barrier for holes from amorphous HfO₂ into amorphous SiO₂, as a mean over its interfaces, is 0.54 eV (53%) under the median of 2 laboratories' measurements. For HfO₂/SiO₂ on Si(001), the HSE06 barrier for electrons from the valence edge of Si into amorphous SiO₂, as a mean over its interfaces, is 0.63 eV (15%) under the median of 2 laboratories' measurements. "], "members": [{"member": "Al in place of the Si", "HSE06": 1.61, "HISS": 1.89, "TASK": 1.25, "r²SCAN": 1.23}, {"member": "O", "note": "The stack was built round an H atom at this site, so a larger passivant may have less room than one that was there as the insulator grew. In HSE06 the passivant isn't only a cap, as it also bonds to other atoms: in charge −1, Si185. Such a charge's energies aren't those of one bond. With the passivant: In HSE06 these atoms have left their sites in the clean stack, by up to 1.5 Å: in charge −1, Si185. The energies and levels of such a charge include that rearrangement.", "HSE06": -0.29, "HISS": -0.22, "TASK": -0.27, "r²SCAN": -0.34}, {"member": "S", "note": "The stack was built round an H atom at this site, so a larger passivant may have less room than one that was there as the insulator grew. In HSE06 the passivant isn't only a cap, as it also bonds to other atoms: in charge +1 and 0, Si7. Such a charge's energies aren't those of one bond. With the passivant: In charge 0 the atoms ended in different forms in HSE06 and r²SCAN, so part of their difference is one of structure. With the passivant: In HSE06's charge +1 and 0 the defect's rebonding has left Si16 short of a bond, about 6 Å away and 1.9 Å into the Si from interface 4, the lower (001) face of Si under SiO₂. In charge 0 an unpaired electron is centred there. A carrier on such an atom counts as staying at the defect, but the place given and the model of the images don't follow it there. ", "HSE06": 0.29, "HISS": 0.49, "TASK": -0.35, "r²SCAN": 0.08}], "agreement": {"margin": 0.05, "HISS against HSE06": {"on_each_member's_sign": {"agree": 3, "disagree": 0}, "on_each_pair's_order": {"agree": 3, "disagree": 0}, "mean_difference": 0.183, "mean_absolute_difference_as_percent_of_the_mean_size": 25.1, "mean_absolute_difference_in_changes_between_members_as_percent_of_their_mean_size": 11.1}, "TASK against HSE06": {"on_each_member's_sign": {"agree": 2, "disagree": 1}, "on_each_pair's_order": {"agree": 2, "disagree": 1}, "mean_difference": -0.327, "mean_absolute_difference_as_percent_of_the_mean_size": 46.6, "mean_absolute_difference_in_changes_between_members_as_percent_of_their_mean_size": 34.7}, "r²SCAN against HSE06": {"on_each_member's_sign": {"agree": 3, "disagree": 0}, "on_each_pair's_order": {"agree": 3, "disagree": 0}, "mean_difference": -0.213, "mean_absolute_difference_as_percent_of_the_mean_size": 29.2, "mean_absolute_difference_in_changes_between_members_as_percent_of_their_mean_size": 17.4}}}, {"quantity": "the binding energy against the free atoms or radicals, in eV, with the Fermi level at mid-gap in Si", "methods_and_checks": ["Plane-wave PAW DFT, with waves that fade out about a cutoff of 510 eV and end at 561, the one k-point (¼, ¼, ¼) and 0.01 eV of Gaussian smearing. The meta-GGA r²SCAN and the screened hybrid HSE06 each relaxed all the atoms, at a fixed lattice. The learned potential PET-MAD proposed the forms. Each defect is in its lowest held charge, and a group such as OH is whole unless a note says otherwise. A layer's band edges are calculated apart, in the same functional on a k-mesh, and lined up by the potential at its inner atoms. They are the bulk material's, and lack a thin layer's confinement, though a monolayer's are those of the lone sheet. A crystal's have r²SCAN's shift from spin–orbit coupling, which nothing else has, and a glass's lie in the tails of its bands. Against 10 measured activation energies of H₂'s reaction with dangling bonds and of the H's loss, with zero-point terms, HSE06 was 0.35 eV off on average (16% of their size). That missed our marks, but beat predicting no change between like cases. The others' mean misses were: HISS 0.36 eV (17%), r²SCAN 0.39 eV (18%). At the Si and Ge of a channel, its barriers counted from H₂ in the gas were on average 0.33 eV too low (21%), and its energies to free an H atom 0.48 eV too high (18%). Some of the measured barriers count from H₂ dissolved in the oxide, which could move that first error by 0.1 eV (6%) either way. Those are all in Si, SiGe, SiC or SiO₂, and no other material's, passivant's or step's energy was checked. r²SCAN's anharmonic X–H stretches were on average 2.6% from 12 measured ones, some of them on free surfaces. That failed our check, as it did no better between like cases than predicting no change. Against 10 measured levels of dangling bonds at Si and SiC under SiO₂, HSE06 was 0.58 eV off on average (28% of the gap). That failed our check, as it did no better between like cases than predicting no change. On Si its +1/0 levels were on average 0.31 eV too low (28%), and its 0/−1 levels 0.13 eV too high (12%). On SiC those of a C adatom over a second-layer C, which may not be the measured centre, were 2.01 eV too high (62%). Against 46 measured levels of main-group defects in bulk crystals, placed in the middle of such stacks' channels, HSE06 gave a value for 43, and was 0.13 eV off on average (7% of the gap). That missed our marks, but beat predicting no change between like cases. Against 24 measured levels of transition metals placed likewise, HSE06 was 0.18 eV off on average (13% of the gap). That passed our check. Against 9 measured levels in insulators, which are less surely assigned, HSE06 gave a value for 7, and was 0.54 eV off on average (8% of the insulator's calculated gap), mostly too low. That missed our marks, but beat predicting no change between like cases. Against 36 measured valence offsets at insulators, HSE06 was 0.73 eV off on average (36% of their size), mostly too low. That missed our marks, but beat predicting no change between like cases. HSE06's isotropic hyperfine couplings were a median of 22% from 9 measured ones. That missed our marks, but beat predicting no change between like cases. For HfO₂/SiO₂ on Si(001), the HSE06 barrier for holes from Si into amorphous SiO₂, as a mean over its interfaces, is 0.61 eV (14%) under the median of 4 laboratories' measurements. For HfO₂/SiO₂ on Si(001), the HSE06 barrier for holes from amorphous HfO₂ into amorphous SiO₂, as a mean over its interfaces, is 0.54 eV (53%) under the median of 2 laboratories' measurements. For HfO₂/SiO₂ on Si(001), the HSE06 barrier for electrons from the valence edge of Si into amorphous SiO₂, as a mean over its interfaces, is 0.63 eV (15%) under the median of 2 laboratories' measurements. "], "members": [{"member": "Br", "note": "The stack was built round an H atom at this site, so a larger passivant may have less room than one that was there as the insulator grew.", "HSE06": 3.66, "HISS": 3.73, "r²SCAN": 3.84}, {"member": "CH₃", "note": "The stack was built round an H atom at this site, so a larger passivant may have less room than one that was there as the insulator grew.", "HSE06": 3.44, "HISS": 3.48, "r²SCAN": 3.41}, {"member": "Cl", "note": "The stack was built round an H atom at this site, so a larger passivant may have less room than one that was there as the insulator grew.", "HSE06": 4.35, "HISS": 4.39, "r²SCAN": 4.48}, {"member": "F", "note": "The stack was built round an H atom at this site, so a larger passivant may have less room than one that was there as the insulator grew.", "HSE06": 6.23, "HISS": 6.35, "r²SCAN": 6.36}, {"member": "H", "HSE06": 3.64, "HISS": 3.7, "r²SCAN": 3.65}, {"member": "NH₂", "note": "The stack was built round an H atom at this site, so a larger passivant may have less room than one that was there as the insulator grew.", "HSE06": 4.27, "HISS": 4.37, "r²SCAN": 4.29}, {"member": "O", "note": "At mid-gap HSE06 has the charge 0 when bare, and −1 with the passivant. The stack was built round an H atom at this site, so a larger passivant may have less room than one that was there as the insulator grew. In HSE06 the passivant isn't only a cap, as it also bonds to other atoms: in charge −1, Si185. Such a charge's energies aren't those of one bond. With the passivant: In HSE06 these atoms have left their sites in the clean stack, by up to 1.5 Å: in charge −1, Si185. The energies and levels of such a charge include that rearrangement.", "HSE06": 6.25, "HISS": 6.1, "r²SCAN": 6.6}, {"member": "OH", "note": "The stack was built round an H atom at this site, so a larger passivant may have less room than one that was there as the insulator grew.", "HSE06": 5.17, "HISS": 5.26, "r²SCAN": 5.26}, {"member": "S", "note": "At mid-gap HSE06 has the charge 0 when bare, and −1 with the passivant. The stack was built round an H atom at this site, so a larger passivant may have less room than one that was there as the insulator grew. In HSE06 the passivant isn't only a cap, as it also bonds to other atoms: in charge +1 and 0, Si7. Such a charge's energies aren't those of one bond. With the passivant: In charge 0 the atoms ended in different forms in HSE06 and r²SCAN, so part of their difference is one of structure. With the passivant: In HSE06's charge +1 and 0 the defect's rebonding has left Si16 short of a bond, about 6 Å away and 1.9 Å into the Si from interface 4, the lower (001) face of Si under SiO₂. In charge 0 an unpaired electron is centred there. A carrier on such an atom counts as staying at the defect, but the place given and the model of the images don't follow it there. ", "HSE06": 4.11, "HISS": 3.98, "r²SCAN": 4.45}, {"member": "SH", "note": "The stack was built round an H atom at this site, so a larger passivant may have less room than one that was there as the insulator grew.", "HSE06": 3.43, "HISS": 3.49, "r²SCAN": 3.56}], "agreement": {"margin": 0.05, "all methods": {"on_each_member's_sign": {"agree": 10, "disagree": 0}, "on_each_pair's_order": {"agree": 39, "disagree": 2, "too_close_to_tell": 4}}, "HISS against HSE06": {"on_each_member's_sign": {"agree": 10, "disagree": 0}, "on_each_pair's_order": {"agree": 41, "disagree": 0, "too_close_to_tell": 4}, "mean_difference": 0.03, "mean_absolute_difference_as_percent_of_the_mean_size": 1.9, "mean_absolute_difference_in_changes_between_members_as_percent_of_their_mean_size": 8.0}, "r²SCAN against HSE06": {"on_each_member's_sign": {"agree": 10, "disagree": 0}, "on_each_pair's_order": {"agree": 40, "disagree": 1, "too_close_to_tell": 4}, "mean_difference": 0.135, "mean_absolute_difference_as_percent_of_the_mean_size": 3.2, "mean_absolute_difference_in_changes_between_members_as_percent_of_their_mean_size": 12.1}}}]}